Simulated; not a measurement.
{"formula": "Mn2Ti3S8", "space_group": "C2/m", "property": "effective masses", "method": {"name": "r²SCAN without spin–orbit coupling or phonons, as the bare bands' conductivity masses, averaged over each edge's carriers at 300 K", "program": "The DFT code and BoltzTraP2 26.3.1", "known_error": "We have no test on magnets, whose masses depend strongly on the functional."}, "notes": ["A carrier's mass is the harmonic mean over directions.", "The distance to the next band is the least at one k-point, among the states within 0.1 eV of the edge.", "The moments are held in their order, which a real crystal may have lost at 300 K. Another order, even of nearly the same energy, can halve or double a heavy mass.", "The remaining notes are on the crystal's structure and ground state.", "r²SCAN can choose the wrong magnetic order, or give one to a crystal that really has none."], "caution": "Some of these results are doubtful; see the notes after them.", "structure": {"cell": {"a": 11.615, "b": 7.004, "c": 6.104, "beta": 93.97}, "sites": [["Mn", "4i", 0.2757, 0, 0.9514], ["Ti", "2a", 0, 0, 0], ["Ti", "4h", 0, 0.2544, 0.5], ["S", "4i", 0.117, 0, 0.3425], ["S", "4i", 0.3835, 0, 0.631], ["S", "8j", 0.1235, 0.2396, 0.8445]], "relaxed_in": "r²SCAN", "starting_structure": "a calculated one from the Alexandria database"}, "values": {"electron_mass_mₑ": 0.88, "electron_masses_by_direction_mₑ": {"along b": 0.42, "at 7° from c": 1.1, "at 7° from the normal to the bc plane": 8.2}, "electron_density_of_states_mass_mₑ": 1.6, "effective_density_of_conduction_states_at_300_K_per_cm3": 5.3e+19, "distance_to_the_next_conduction_band_of_its_spin_eV": 0.19, "hole_mass_mₑ": 2.3, "hole_masses_by_direction_mₑ": {"at 29° from [101]": 1.8, "along b": 2.1, "at 6° from [10−1]": 3.5}, "hole_density_of_states_mass_mₑ": 3.7, "effective_density_of_valence_states_at_300_K_per_cm3": 1.8e+20, "distance_to_the_next_valence_band_of_its_spin_eV": 0.15}, "ground_state": {"method": "r²SCAN", "program": "dft", "energy_above_hull_meV_per_atom": 39, "magnetic_order": "antiferromagnetic"}, "notes_on_the_results": {"notes": ["The gap of these bands, 0.12 eV, is well under HSE06's, 0.66, but HSE06 can overstate the gaps of such compounds, so either may be the nearer.", "The real crystal may be a metal, without these band edges.", "The magnetic cell is twice as large as the crystal's primitive cell. That folds the bands, so the next band can be the same one, brought from another wavevector.", "The remaining notes are on the crystal's structure and ground state.", "Calculated moments can open a gap as narrow as this crystal's in one that is really a metal, as r²SCAN's do in TaSe₂, though a real gap may also be wider."]}, "run_times": {"this_property": ["r²SCAN single point with band energies, 7 runs (26 atoms, 180 k-points, spin-polarised): from 30 s (bands at 2 k-points) to 2.7 min (bands at 320 k-points) on 16 vCPUs (AMD EPYC), summing to 10 min.", "BoltzTraP2, band interpolation and Boltzmann transport (26 atoms, 16 bands, 521 irreducible k-points): 18 s on 4 vCPUs (AMD EPYC).", "Together these used 2.8 vCPU-hours."]}}